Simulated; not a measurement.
{"formula": "Ni3B7O13I", "space_group": "F-43c", "property": "magnetic ground state among collinear orders", "method": {"name": "r²SCAN+U (U = 2.4 eV on Ni)", "program": "dft", "known_error": "On oxides and halides with a U in our tests, it told rightly whether a magnet has a net moment or is an antiferromagnet in 158 of 184, missed measured ordered moments by 0.3 μB on average, and gave an order to 10 of 11 that really have none. Its competing phases and elements may have used any of our builds. Put on one zero, their energies agreed within 0.13 meV per atom in nine of ten, but about one magnetic run in fifty ended in another state."}, "notes": ["The moments are spins alone, and a site's is that within a sphere whose radius is about 0.4 of its atom's shortest bond.", "The values with spin–orbit coupling rest on a further run, with no atom moved and the spins started along c. All the others leave it out.", "In our tests on oxides of divalent Mn or Ni, the gap in r²SCAN with a U was mostly too narrow, by up to 1.8 eV.", "With spin–orbit coupling a gap in r²SCAN+U is usually too narrow, so it needn't be nearer the real one than the gap without."], "caution": "Some of these results are doubtful; see the notes after them.", "structure": {"cell": {"a": 12.051}, "sites": [["Ni", "24c", 0, 0.25, 0.25], ["B", "24d", 0.25, 0, 0], ["B", "32e", 0.0801, 0.0801, 0.0801], ["O", "8a", 0, 0, 0], ["O", "96h", 0.0183, 0.0977, 0.1799], ["I", "8b", 0.25, 0.25, 0.25]], "relaxed_in": "r²SCAN+U (U = 2.4 eV on Ni)", "starting_structure": "a calculated one from the Materials Project"}, "values": {"magnetic_order": "antiferromagnetic", "kind_of_order_is_decided_in_this_method": true, "net_moment_μB_per_formula_unit": 0.0, "site_moments_μB": {"Ni": [1.69, -1.69]}, "with_spin_orbit": {"sizes_of_spin_moments_μB": {"Ni": 1.69}}, "without_it_on_the_same_k_points": {"sizes_of_spin_moments_μB": {"Ni": 1.69}}, "list_of_orders": [{"order": "the ground state's order (spins opposed in half of the Ni–Ni pairs at 4.26 Å, all of the other Ni–Ni pairs at 6.03 Å and all of the bridged Ni–Ni pairs at 6.03 Å)", "energy_meV_per_magnetic_atom": -27}, {"order": "spins opposed in half of the Ni–Ni pairs at 4.26 Å, 1/3 of the other Ni–Ni pairs at 6.03 Å and all of the bridged Ni–Ni pairs at 6.03 Å", "energy_meV_per_magnetic_atom": -26}, {"order": "spins opposed in half of the Ni–Ni pairs at 4.26 Å, 2/3 of the other Ni–Ni pairs at 6.03 Å and 2/3 of the bridged Ni–Ni pairs at 6.03 Å", "energy_meV_per_magnetic_atom": -17.5}, {"order": "parallel spins", "energy_meV_per_magnetic_atom": 0}]}, "ground_state": {"method": "r²SCAN+U", "program": "dft", "energy_above_hull_meV_per_atom": 0}, "notes_on_the_results": {"notes": ["By their coarse meshes of k-points, the list's energies can be several meV off.", "Spins are opposed in half of the Ni–Ni pairs at 4.26 Å and in all at 6.03 Å. The spins form alternating (111) layers, 3.5 Å apart. The pairs that I bridges at over 140° are Ni–I–Ni at 6.03 Å (180°), all opposed.", "This is the lowest state found from 11 collinear starts. The list's distances and energies, per Ni, are from rougher runs with fewer k-points, on the structure relaxed from parallel spins. With the full k-points, and relaxed only where that promised a gain, this state lies 27 meV per Ni below parallel spins. Relaxing this order promised next to no gain, so its structure is the one to which the parallel start relaxed. The list leaves out further states, from −13.8 up.", "The electrons with a U may settle in several states, and this is the lowest that a search found in this cell.", "The ground state's band edges weren't searched for again with spin–orbit coupling, so its gap with that may be too wide."]}}